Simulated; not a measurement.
{"step": "Si–Si + H₂ → Si–H + H–Si", "site": "a vacancy of O", "place": "1.8 Å into the amorphous SiO₂ from interface 1, orthorhombic Hf₀.₅Zr₀.₅O₂(100) under amorphous SiO₂", "stack": "orthorhombic Hf₀.₅Zr₀.₅O₂(100) on amorphous SiO₂", "series": ["the reactions of one O vacancy (at O254, a vacancy of O) in a stack of orthorhombic Hf₀.₅Zr₀.₅O₂(100) on amorphous SiO₂, by the reagent", "the step Si–Si + H₂ → Si–H + H–Si, at the O vacancy of amorphous SiO₂ in a stack of orthorhombic Hf₀.₅Zr₀.₅O₂(100) on amorphous SiO₂, by its depth at interface 1, orthorhombic Hf₀.₅Zr₀.₅O₂(100) under amorphous SiO₂", "Si–Si + H₂ → Si–H + H–Si, at the vacancy that O254 leaves in a stack of orthorhombic HfO₂(100) on amorphous SiO₂, and in stacks of the same bonding, by the share of Zr among Hf and Zr"], "model": "The clean cell has 261 atoms and is 11.3 × 11.3 Å in the plane. It repeats 13 Å of orthorhombic Hf₀.₅Zr₀.₅O₂ and 13 Å of amorphous SiO₂, with no vacuum. The periodic stack has 13 Å of orthorhombic Hf₀.₅Zr₀.₅O₂(100), at its own lattice, and 13 Å of amorphous SiO₂, with two abrupt interfaces and no hydrogen. The crystal's longest axis is normal to the interfaces, so it is polarised along them, and not across them. The glass was melted and quenched between the crystal's faces, with springs to keep the crystal whole, on the learned potential NEP89, and then annealed on the learned potential PET-MAD, while a restraint kept the layers from polarising along the normal. This one was chosen from 8 that r²SCAN relaxed, by their energies, gaps, built-in fields and odd coordinations. It was made with Hf, of which Zr then replaced half, in an ordered pattern. r²SCAN aged it by keeping whichever of 252 local disturbances lowered it, and relaxed its atoms and its period. It is one model of many possible local structures.", "method": "Plane-wave PAW DFT in our DFT code, with waves that fade out about a cutoff of 510 eV and end at 561, the one k-point (¼, ¼, ¼) and 0.01 eV of Gaussian smearing. A model of springs sketched routes for this step, with its possible partners and the sides from which they meet. A learned potential followed those, and proposed 4 routes. The meta-GGA r²SCAN took a single point at each one's top, and relaxed the ends of the lowest 3, with all atoms free in a fixed lattice. It ran a climbing-image nudged elastic band of five inner images on 1 of them. The screened hybrid HSE06 then relaxed that route's ends and band again. The values in the double range-separated hybrid HISS are single points on HSE06's structures. The values in r²SCAN+rVV10 and the GGA RPBE are single points on r²SCAN's structures. The periodic images of each stage's fitted dipole are removed by this study's own model of layered dielectrics. Every functional's start, top and end were solved with a search for lower electronic states. This is one step at one site of one model, and another mechanism can be lower. The energies have no vibrations, tunnelling or temperature.", "known_errors": "Against 10 measured activation energies of H₂'s reaction with dangling bonds and of the H's loss, with zero-point terms, HSE06 was 0.35 eV off on average (16% of their size). That missed our marks, but beat predicting no change between like cases. The others' mean misses were: HISS 0.36 eV (17%), r²SCAN 0.39 eV (18%). At the Si and Ge of a channel, its barriers counted from H₂ in the gas were on average 0.33 eV too low (21%), and its energies to free an H atom 0.48 eV too high (18%). Some of the measured barriers count from H₂ dissolved in the oxide, which could move that first error by 0.1 eV (6%) either way. Those are all in Si, SiGe, SiC or SiO₂, and no other material's, passivant's or step's energy was checked. In 162 cases drawn at random, a wider search from another seed found a top over 0.1 eV lower in r²SCAN for 11, by up to 1.05 eV (65% of its barrier). In 124 cases, VASP's r²SCAN barrier on the same structures differed by 0.01 eV on average (0.9%). A site alone was relaxed once from the clean stack's structure, with no search for lower forms. ", "notes": ["In HSE06 an atom over 5 Å away moves by over 0.4 Å between the ends, so the energies may include a change in the stack itself.", "In r²SCAN another route's end, with the products placed otherwise, lies 0.06 eV under this one's, so the barrier from there is that much higher."], "conventions": "The reaction energy is the end's less the start's. Each is this route's own local minimum, with the reactants or the products side by side, and their lowest form can lie well under it. Atoms keep their numbers in the clean stack, but for added ones and the site's own H, which follow those, and z runs across the layers. Each near atom is given in one periodic image, so a bond may cross the cell's edge. An IAO charge is an atom's charge in our DFT code's intrinsic atomic orbitals.", "bonds_in_HSE06": {"broken": ["Si162–Si169", "H262–H263"], "formed": ["Si162–H262", "Si169–H263"]}, "barrier_eV": {"HSE06": 2.36, "HISS": 2.5, "r²SCAN": 2.34, "r²SCAN+rVV10": 2.35, "RPBE": 2.45}, "reverse_barrier_eV": {"HSE06": 2.09, "HISS": 2.31, "r²SCAN": 2.01, "r²SCAN+rVV10": 1.99, "RPBE": 1.82}, "reaction_energy_eV": {"HSE06": 0.27, "HISS": 0.19, "r²SCAN": 0.33, "r²SCAN+rVV10": 0.36, "RPBE": 0.62}, "eV over the neutral site alone and H₂ in the gas": {"start": {"HSE06": 0.23, "HISS": 0.18, "r²SCAN": 0.15, "r²SCAN+rVV10": 0.03, "RPBE": 0.51}, "top": {"HSE06": 2.6, "HISS": 2.68, "r²SCAN": 2.49, "r²SCAN+rVV10": 2.38, "RPBE": 2.96}, "end": {"HSE06": 0.5, "HISS": 0.37, "r²SCAN": 0.48, "r²SCAN+rVV10": 0.39, "RPBE": 1.14}}, "agreement_of_the_functionals": {"spread_of_the_barrier": "0.16 eV, or 7% of HSE06's barrier", "all_give_the_reaction_energy_one_sign": true}, "paths": {"HSE06": {"distance_along_it_angstrom": [0.0, 1.04, 2.06, 3.37, 4.58, 6.06, 7.96], "uncorrected_energy_eV": [0.0, 0.0, 0.01, 0.29, 2.37, 0.61, 0.27], "lengths_angstrom": {"Si162–Si169": [2.41, 2.41, 2.41, 2.45, 2.77, 3.09, 3.12], "Si162–H262": [3.2, 3.08, 2.81, 2.41, 1.76, 1.47, 1.45], "Si169–H263": [2.77, 3.07, 2.85, 2.36, 1.69, 1.49, 1.45], "H262–H263": [0.75, 0.75, 0.74, 0.75, 1.18, 2.05, 2.09]}}, "r²SCAN": {"distance_along_it_angstrom": [0.0, 0.75, 2.02, 3.08, 4.16, 5.32, 6.54], "uncorrected_energy_eV": [0.0, 0.02, 0.44, 2.35, 0.87, 0.48, 0.33], "lengths_angstrom": {"Si162–Si169": [2.4, 2.4, 2.46, 2.75, 3.06, 3.07, 3.08], "Si162–H262": [3.11, 2.69, 2.36, 1.76, 1.49, 1.46, 1.45], "Si169–H263": [2.76, 2.9, 2.31, 1.69, 1.5, 1.47, 1.46], "H262–H263": [0.75, 0.74, 0.74, 1.19, 1.98, 2.07, 2.11]}}}, "hydrogen's_vibrations_in_r²SCAN": {"moving_atoms_with_all_others_held": ["H262", "H263"], "harmonic_modes_per_cm": {"start": [163, 297, 351, 485, 551, 4355], "top": ["1132i", 697, 1009, 1122, 1513, 2108], "end": [589, 842, 878, 1239, 2321, 2433], "H₂ in the gas": [4437]}, "zero_point_energy_to_add_eV": {"barrier": {"H": 0.015, "D": 0.011}, "top_over_H₂_in_the_gas": {"H": 0.12, "D": 0.09}, "reverse_barrier": {"H": -0.115, "D": -0.081}, "reaction_energy": {"H": 0.13, "D": 0.092}}}, "rates": {"about": "Estimates as (kT/h) exp(−barrier/kT), with any zero-point term above, and with no entropy or tunnelling. They are for atoms that already lie as at that end, so the supply of a reactant isn't in them. A barrier under 0.15 eV has none, nor has a path with no top between its ends, or an end that is held or that lies over a dip. The isotope ratio is from the harmonic partition functions of the modes above. An error of 0.1 eV is a factor of 18 at 125 °C, and of 6 at 400 °C.", "forward at 125 °C": {"log10_per_second": {"HSE06": -17.1, "HISS": -18.9, "r²SCAN": -16.9, "r²SCAN+rVV10": -17.0, "RPBE": -18.3}, "spread_in_decades": 2.0, "rate_over_that_with_D_for_every_moving_H": 1.8}, "forward at 400 °C": {"log10_per_second": {"HSE06": -4.6, "HISS": -5.7, "r²SCAN": -4.5, "r²SCAN+rVV10": -4.6, "RPBE": -5.3}, "spread_in_decades": 1.2, "rate_over_that_with_D_for_every_moving_H": 1.9}, "reverse at 125 °C": {"log10_per_second": {"HSE06": -12.1, "HISS": -14.9, "r²SCAN": -11.1, "r²SCAN+rVV10": -10.8, "RPBE": -8.7}, "spread_in_decades": 6.2, "rate_over_that_with_D_for_every_moving_H": 2.9}, "reverse at 400 °C": {"log10_per_second": {"HSE06": -1.6, "HISS": -3.3, "r²SCAN": -1.0, "r²SCAN+rVV10": -0.9, "RPBE": 0.4}, "spread_in_decades": 3.7, "rate_over_that_with_D_for_every_moving_H": 2.0}}, "electrons_in_HSE06": {"gap of orthorhombic Hf₀.₅Zr₀.₅O₂, eV": 5.57, "start": {"iao_charges": {"H262": 0.04, "H263": -0.02, "Si169": 1.28, "Si162": 1.43}}, "top": {"iao_charges": {"H262": 0.04, "H263": -0.2, "Si169": 1.39, "Si162": 1.49}, "localised orbitals over the valence edge of orthorhombic Hf₀.₅Zr₀.₅O₂": [{"eV": 1.09, "spin": "both", "filling": 1.0, "largest_shares": {"H263": 0.33, "H262": 0.14, "Si162": 0.12, "Si169": 0.07}}]}, "end": {"iao_charges": {"H262": -0.2, "H263": -0.13, "Si169": 1.44, "Si162": 1.62}}}, "ends_in_HSE06": {"start": [{"atom": "H262", "bonds_angstrom": {"H263": 0.746}}, {"atom": "H263", "bonds_angstrom": {"H262": 0.746}}, {"atom": "Si169", "bonds_angstrom": {"O233": 1.628, "O214": 1.641, "O242": 1.704, "Si162": 2.409}, "bond_angles_degrees": [97.7, 98.7, 103.5, 105.3, 113.5, 132.7]}, {"atom": "Si162", "bonds_angstrom": {"O235": 1.621, "O209": 1.625, "O210": 1.629, "Si169": 2.409}, "bond_angles_degrees": [104.7, 107.2, 107.3, 110.9, 113.0, 113.8]}], "end": [{"atom": "H262", "bonds_angstrom": {"Si162": 1.446}}, {"atom": "H263", "bonds_angstrom": {"Si169": 1.455}}, {"atom": "Si169", "bonds_angstrom": {"H263": 1.455, "O233": 1.628, "O214": 1.631, "O242": 1.692}, "bond_angles_degrees": [95.6, 101.7, 102.0, 103.2, 124.6, 126.0]}, {"atom": "Si162", "bonds_angstrom": {"H262": 1.446, "O235": 1.595, "O209": 1.622, "O210": 1.634}, "bond_angles_degrees": [96.7, 106.9, 106.9, 107.4, 117.7, 121.8]}]}, "near_atoms_in_HSE06_angstrom": {"start": {"H263": [-0.78, -0.49, 0.31], "H262": [-0.95, -1.22, 0.24], "Si169": [1.85, 0.29, -0.04], "O214": [1.08, 1.41, -0.96], "O233": [1.87, -1.03, -0.98], "O121": [-0.57, -0.31, -2.54], "O241": [-2.28, 1.34, -0.43], "O210": [-0.09, -0.54, 2.64], "Si162": [1.48, -0.51, 2.2], "Hf46": [0.31, -2.08, -2.0], "O243": [-1.3, -2.83, -1.18], "O213": [-1.03, 2.55, 1.82], "Si165": [-1.92, 2.69, 0.48], "O242": [3.46, 0.79, -0.32], "O235": [1.94, -2.07, 2.23], "O197": [-3.61, -1.23, -0.55], "O209": [2.27, 0.4, 3.29], "O135": [2.36, 3.36, 0.15], "Si182": [-0.8, -0.24, 4.06], "Hf50": [2.76, 2.71, -1.75], "O194": [1.14, 2.72, 3.31], "Zr44": [3.74, -0.94, -2.12], "Si181": [-0.31, 3.38, 3.04], "O232": [-0.61, -4.16, 1.39], "O119": [3.18, 1.02, -2.99], "Si185": [1.53, 1.46, 4.27], "Si154": [4.78, 1.07, 0.72], "O141": [4.54, -0.09, 1.82], "O149": [0.25, 0.67, 4.9], "Si186": [2.01, -3.19, 3.43], "O202": [2.24, -2.34, 4.79]}, "top, those over 0.1 Å from the start": {"H263": [0.0, 0.0, 0.0], "H262": [0.7, -0.03, 0.94], "Si169": [1.65, 0.3, -0.23], "O214": [1.17, 1.54, -1.17], "O210": [-0.05, -0.74, 2.73], "Si162": [1.54, -0.66, 2.36], "O243": [-1.34, -2.71, -1.08], "O242": [3.33, 0.72, -0.29], "O235": [2.03, -2.19, 2.27], "O209": [2.29, 0.3, 3.42], "Si182": [-0.83, -0.34, 4.09], "O194": [1.12, 2.59, 3.28], "Si154": [4.66, 0.98, 0.71], "Si186": [2.06, -3.31, 3.47]}, "end, those over 0.1 Å from the start": {"H263": [0.93, 0.99, 0.92], "H262": [2.19, -0.65, 1.2], "Si169": [1.72, 0.59, -0.23], "O214": [1.17, 1.61, -1.38], "O233": [1.68, -0.86, -0.96], "O210": [0.0, -0.79, 2.65], "Si162": [1.62, -0.95, 2.49], "O243": [-1.34, -2.66, -1.09], "O213": [-1.09, 2.42, 1.8], "O235": [1.94, -2.51, 2.48], "O209": [2.3, 0.06, 3.57], "Si182": [-0.83, -0.44, 4.01], "Hf50": [2.82, 2.85, -1.88], "O194": [1.11, 2.38, 3.25], "Si181": [-0.29, 3.16, 3.02], "O232": [-0.51, -4.27, 1.52], "O119": [3.21, 1.11, -3.06], "Si185": [1.47, 1.22, 4.34], "O149": [0.15, 0.46, 4.93], "Si186": [2.1, -3.62, 3.64], "O202": [2.39, -2.71, 4.94]}}, "run_times": ["r²SCAN relaxation in our DFT code (261 atoms): 148 s on 16 vCPUs (AMD EPYC).", "r²SCAN single point with a search for lower states in our DFT code, 5 runs (260 to 262 atoms): 239 to 760 s each on 16 vCPUs (AMD EPYC, AMD EPYC 9755, Intel Xeon).", "sketches of the reaction's routes from a model of springs: 6 s on 2 vCPUs (AMD EPYC).", "searches for saddles and their ends with a learned potential, and not DFT (262 atoms): 49 s on one shared H100.", "r²SCAN single point in our DFT code, 4 runs (262 atoms): 48 to 148 s each on 16 vCPUs (AMD EPYC, Intel Xeon).", "r²SCAN relaxation of a reaction's end in our DFT code, 7 runs (260 to 262 atoms): 148 to 311 s each on 16 vCPUs (AMD EPYC, Intel Xeon).", "r²SCAN elastic band in our DFT code (262 atoms): 2,562 s on 16 vCPUs (Intel Xeon).", "HSE06 relaxation in our DFT code (261 atoms): 552 s on 16 vCPUs (AMD EPYC).", "HSE06 single point with a search for lower states in our DFT code (261 atoms): 51 s on one H200.", "HSE06 relaxation of a reaction's end in our DFT code, 2 runs (262 atoms): 803 to 2,484 s each on 16 vCPUs (Intel Xeon).", "HSE06 elastic band in our DFT code (262 atoms): 6,585 s on 32 vCPUs (Intel Xeon).", "HSE06 single point with a search for lower states in our DFT code, 4 runs (260 to 262 atoms): 54 to 64 s each on one H100.", "HSE06 relaxation of a reaction's end in our DFT code (260 atoms): 32 s on one H100.", "HISS single point with a search for lower states in our DFT code, 5 runs (260 to 262 atoms): 76 to 113 s each on one H100.", "RPBE single point with a search for lower states in our DFT code, 5 runs (260 to 262 atoms): 141 to 361 s each on 16 vCPUs (AMD EPYC, AMD EPYC 9755, Intel Xeon).", "r²SCAN+rVV10 single point with a search for lower states in our DFT code, 5 runs (260 to 262 atoms): 174 to 404 s each on 16 vCPUs (AMD EPYC, AMD EPYC 9755, Intel Xeon).", "r²SCAN displacements of hydrogen in our DFT code, 3 runs (262 atoms): 407 to 892 s each on 16 vCPUs (AMD EPYC, Intel Xeon)."]}